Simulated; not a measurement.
{"formula": "Sc5MgIr4", "space_group": "P4/mmm", "property": "Bader charges", "method": {"name": "r²SCAN, with Bader's analysis of the density", "program": "our DFT code", "known_error": "In our tests on over 100 crystals, our DFT code's and VASP's mean charges of an element differed by 0.01 e in the median, and by about 0.3 e at most, in perchlorates, where our DFT code's match a calculation with all the electrons."}, "notes": ["Sites are numbered by element in the order of the structure's list, and are given only where an element's atoms differ by 0.05 e or more.", "A Bader charge is not an oxidation state: in a salt it's usually smaller, and in an alloy it also counts how the atoms share the space.", "Our own script averages the atoms' charges, and gives any maximum of the density on a bond between two like atoms of a non-metal or metalloid to those atoms.", "Electrons between the atoms, as in an electride, count as an atom's unless the density has a maximum there.", "The values leave out spin–orbit coupling."], "caution": "Some of these results are doubtful; see the notes after them.", "values": {"mean_charges_e": {"Sc": 1.55, "Mg": null, "Ir": -1.88}, "charges_of_unlike_sites_e": {"Sc1": 1.64, "Sc2": 1.64, "Sc3": 1.42, "Ir1": -1.68, "Ir2": -2.08}, "mean_basin_volumes_Å3": {"Sc": 10.6, "Mg": 18.8, "Ir": 25.8}, "electrons_outside_the_atoms_per_formula_unit": null}, "structure": {"cell": {"a": 3.215, "c": 17.286}, "sites": [["Sc", "1a", 0, 0, 0], ["Sc", "2g", 0, 0, 0.1866], ["Sc", "2g", 0, 0, 0.3722], ["Mg", "1d", 0.5, 0.5, 0.5], ["Ir", "2h", 0.5, 0.5, 0.0938], ["Ir", "2h", 0.5, 0.5, 0.2833]], "relaxed_in": "r²SCAN", "starting_structure": "a calculated one from the Alexandria database"}, "ground_state": {"method": "r²SCAN", "program": "our DFT code", "energy_above_hull_meV_per_atom": 31, "magnetic_order": "none"}, "notes_on_the_results": {"notes": ["The density has maxima away from the nuclei, whose 0.40 electrons per formula unit belong to no atom.", "Some are so faint that a small change of the density could remove them. Mg has +0.16 e with them and about −0.24 without, so its charge is not settled.", "The basins leave out 2% of the cell, where the density is under 0.001 electrons per bohr³ or belongs to no atom.", "The remaining notes are on the crystal's structure and ground state.", "Started from a learned potential's guess instead, DFT relaxes the crystal into another form, with space group P4/mmm and 18.31 Å³ per atom, which is 6 meV per atom lower, and which the energy above the hull doesn't count."]}, "run_times": {"this_property": ["Our DFT code, r²SCAN single point with Bader charges (10 atoms, 484 k-points): 36 s on 4 vCPUs (Intel Xeon)."]}}